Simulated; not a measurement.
{"formula": "Si3N4", "space_group": "P6_3/m", "property": "point defect", "of": {"defect": "Se on N's site", "site": ["N", "2c", "1/3", "2/3", 0.25]}, "method": {"name": "HSE06 supercell at one k-point, with the atoms relaxed from where r²SCAN left them after a search in PBEsol, and corrected for its size, with r²SCAN's changes of energy in a larger supercell of 168 atoms", "program": "VASP 6.6.1, with our DFT code for the band gap and the permittivities, and pydefect 0.10.1 for the correction", "known_error": "This sort of defect wasn't checked systematically, but donors' levels deeper than 0.1 eV were 0.3 eV from measured ones on average, and anion vacancies' 0.5 eV; those tests had no larger supercell and no relaxation in the hybrid. This method failed a later check on impurities of many sorts, though it would have passed without the cases in Ge. It missed 11 of 52 measured levels, and we allowed at most a fifth. With each missed one put at a band edge, it was off by 17% of the gap on average, and a guess of mid-gap by 24%. That leaves out 54 more, which it hadn't settled or hadn't been run for. Of the 33 in hosts other than Ge it missed 2, and was off by 9%, against that guess's 24%."}, "notes": ["Only the nearest neighbours are listed, so longer bonds may be left out. An element's sites are numbered in the order in which the structure lists them.", "The remaining notes are on the crystal's structure and ground state.", "The gap in r²SCAN is typically 20 to 30% too narrow, by our tests."], "caution": "Some of these results are doubtful; see the notes after them.", "structure": {"cell": {"a": 7.606, "c": 2.906}, "sites": [["Si", "6h", 0.1755, 0.4061, 0.25], ["N", "2c", "1/3", "2/3", 0.25], ["N", "6h", 0.3303, 0.2991, 0.25]], "relaxed_in": "r²SCAN", "starting_structure": "a measured one from the Crystallography Open Database"}, "values": {"host_band_gap_eV": 5.77, "stable_charges": [1, -1], "transition_levels": [{"charges": "+1/-1", "above_valence_band_eV": 3.76, "below_conduction_band_eV": 2.01}]}, "ground_state": {"method": "r²SCAN", "program": "our DFT code", "energy_above_hull_meV_per_atom": 0, "magnetic_order": "none"}, "notes_on_the_results": {"notes": ["Charges from +1 to −1 were calculated, in a supercell of 84 atoms whose images lie 9.6 Å apart. There, at one mean-value k-point, away from Γ, VASP relaxed 32 defect structures with PBEsol, and then, with r²SCAN, the best at each charge that the defect held. A relaxation stops, often at its first step in the second functional, once it is predicted to gain under 4 meV more in the first or 8 meV in the second, and that gain is counted. One that runs out of steps may have up to 50 meV left. The size correction (after Kumagai and Oba) uses a static permittivity of 7.7. Each of two sites of N had its own search through the charges. The numbers here are for the site N1, on which the defect costs least in r²SCAN, to within 0.05 eV, at a charge of −1.", "VASP then relaxed the perfect cell and three of the defect's structures in HSE06, on the same lattice. The perfect cell's atoms hardly moved. The valence-band top is the perfect cell's highest level, moved by r²SCAN's step from its k-point to the true top, and the gap of 5.8 eV is HSE06's by our DFT code.", "With r²SCAN, VASP also relaxed the states that are stable or nearly so in a larger supercell, of 168 atoms whose images lie 13.2 Å apart, and corrected them likewise. That changed their energies by +0.03 eV at +1, +0.04 eV at 0 and +0.06 eV at −1. HSE06 wasn't run in that cell, and its energies at those charges are given the same changes.", "As the Fermi level rises through the gap, the defect's charge goes from +1 to −1. (+1/−1) lies 3.76 eV above the valence-band top and 2.01 eV below the conduction-band bottom. It takes more than one electron at once (negative U), and there the charge 0 lies 0.16 eV higher.", "Counting from the valence-band top, the study from r²SCAN's energies, in the same gap, has (+1/−1) at 3.79 eV.", "At a charge of +1, it has 3 Si at 2.18 Å, where N had 3 Si at 1.73 Å. At a charge of −1, it has 2 Si at 2.14 Å, where N had 3 Si at 1.73 Å (of which 1 Si is now 3.07 Å away), and lies 0.3 Å off the site, and one Si atom has moved 1.7 Å away from the defect's site.", "The defect's own relaxation in HSE06 gained 0.01 eV at +1, 0.00 eV at 0 and 0.00 eV at −1.", "The following capture's numbers are only for information, and aren't settled, since one of its two states isn't counted as stable. At a charge of −1 the defect can capture a hole from the valence-band top, which frees 3.60 eV. The atoms then move, by 2.2 amu^½ Å in mass-weighted distance, and give 1.21 eV to phonons, so the emission peaks at 2.39 eV. Of that relaxation, 0.19 eV is the correction for the cell's size, mostly for the ions' polarisation beyond it. The motion and its forces are only those within the cell. By the forces that set off that motion, the phonons' mean energy is 73 meV, and so the Huang–Rhys factor is 17. That makes the band 0.70 eV wide at half its height in the cold, and 0.74 eV at 300 K. The two states' parabolas cross 1.2 eV up, which is the classical barrier to capture without light. Any error in HSE06's gap passes into these energies. This capture is at the level (0/−1), 3.60 eV above the valence-band top and 2.17 eV below the conduction-band bottom. That isn't among the levels above, since the state at a charge of 0 misses being stable by 0.16 eV where it comes nearest. In that state, with one unpaired electron and 56% of the atoms' spin on one Si, it has 2 Si at 2.14 Å, where N had 3 Si at 1.73 Å (of which 1 Si is now 2.76 Å away), and lies 0.3 Å off the site, and one Si atom has moved 1.3 Å away from the defect's site.", "The levels on the other site are only for information, and are from r²SCAN's energies in the first supercell, counted from HSE06's valence-band top. On N2 it costs 0.12 eV less in mid-gap, and has (+1/−1) at 4.08 eV; (−1/−2) at 4.27 eV; (−2/−3) at 4.55 eV.", "HSE06 often makes so wide a gap too narrow, by a few tenths of an eV or, in the widest, by over 2 eV, so levels may lie further from one edge or both than is given, and one just inside the true gap may be missed.", "The functionals r²SCAN, HSE06 and DD-RSH-CAM agree that this defect can turn positive (a donor level) or negative (an acceptor level), and that it is stable at a charge of +1 and −1. A level counts here however deep it is, and needn't dope the crystal. Further charges may be stable in r²SCAN. The one level that can be compared is (+1/−1): r²SCAN, HSE06 and DD-RSH-CAM put it 66%, 65% and 65% of the way up their gaps, and differ by 1% of the gap. These results aren't independent: each hybrid starts from r²SCAN's structures and spins and tries no other charge, and r²SCAN takes HSE06's band edges."]}, "run_times": {"this_property": ["Our DFT code, r²SCAN single point (14 atoms, 72 k-points): 5 s on 4 vCPUs (AMD EPYC).", "Our DFT code, HSE06 single point with band energies (14 atoms, 63 k-points, bands at 6 k-points): 34 s on 16 vCPUs (AMD EPYC).", "Our DFT code, r²SCAN single point with band energies (14 atoms, 160 k-points, bands at 4 k-points): 6 s on 4 vCPUs (AMD EPYC).", "Our DFT code, r²SCAN DFPT Γ-point phonons, permittivity and Born charges with their ground state (14 atoms, 72 k-points, further k-points of its own for the field's response): 18 s on 16 vCPUs (AMD EPYC).", "pydefect, finite-size charge corrections, 37 runs: 2 to 4 s each on 4 vCPUs (AMD EPYC), summing to 1.8 min.", "Its runs, timed or not, include those on the perfect crystal, and the semilocal search for the defect's structures."]}}